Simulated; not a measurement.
{"formula": "MgHfIrAl", "space_group": "F-43m", "property": "Mössbauer parameters", "of": {"nucleus": "193Ir"}, "method": {"name": "r²SCAN", "program": "dft", "known_error": "In our tests its isomer shifts missed 7 measured ones by 0.12 mm/s on average, of a range of 2.5, but none was in an alloy."}, "notes": ["The parameters are for atoms at rest. They are calculated with harder PAW data than usual. Velocities are for the γ ray of 73 keV.", "The isomer shift is against Ir metal, from the density at the nucleus by a straight line that is fitted to the measured shifts of 7 sites. So few sites make the known error itself unsure, and five of them are complex ions, which we calculated in salts of our own choice.", "The values leave out spin–orbit coupling.", "The remaining notes are on the crystal's structure and ground state.", "In an intermetallic compound, boride, carbide or silicide of a transition metal, the gap in r²SCAN can be too wide as well as too narrow."], "values": {"sites": {"Ir": {"isomer_shift_mm_per_s": 0.88, "quadrupole_splitting_mm_per_s": 0}}}, "structure": {"cell": {"a": 6.387}, "sites": [["Mg", "4a", 0, 0, 0], ["Hf", "4c", 0.25, 0.25, 0.25], ["Ir", "4b", 0.5, 0.5, 0.5], ["Al", "4d", 0.75, 0.75, 0.75]], "relaxed_in": "r²SCAN", "starting_structure": "a calculated one from the Open Quantum Materials Database"}, "ground_state": {"method": "r²SCAN", "program": "dft", "energy_above_hull_meV_per_atom": 56, "magnetic_order": "none"}, "notes_on_the_results": {"notes": ["By Löwdin's projections, Ir's d orbitals hold 8.05 electrons. These counts move charge from anions to cations, so they compare only between sites with like neighbours, and to about 0.03 electron."]}, "run_times": {"this_property": ["r²SCAN single point with electric field gradients (4 atoms, 8×8×8 k-mesh, 800 eV cutoff): 9 s on 4 vCPUs (AMD EPYC).", "r²SCAN single point (4 atoms, 8×8×8 k-mesh): 6 s on 4 vCPUs (AMD EPYC).", "Together these used 60 vCPU-seconds."]}}